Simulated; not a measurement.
{"formula": "Ba7PdAu4", "space_group": "Cm", "property": "electric field gradients and quadrupole couplings", "method": {"name": "r²SCAN", "program": "our DFT code", "known_error": "These runs use's own PAW data, which differ from the ground state's."}, "notes": ["The gradients are for atoms at rest. Vzz is the tensor's principal value of largest size. A coupling is the size of eQVzz/h, for the isotope's tabulated quadrupole moment Q (Stone, IAEA, INDC(NDS)-0833, 2021). A site's number counts its element's sites in the structure's order.", "Spin–orbit coupling is left out, which can move the gradients at and beside Au. In our tests it moved some heavy elements' by next to nothing, and Bi's in Bi₂Se₃ by over half."], "caution": "Some of these results are doubtful; see the notes after them.", "structure": {"cell": {"a": 15.409, "b": 4.59, "c": 13.966, "beta": 104.7}, "sites": [["Ba", "2a", 0, 0, 0], ["Ba", "2a", 0.0753, 0, 0.5601], ["Ba", "2a", 0.2932, 0, 0.4166], ["Ba", "2a", 0.3832, 0, 0.7293], ["Ba", "2a", 0.5404, 0, 0.2754], ["Ba", "2a", 0.6918, 0, 0.8269], ["Ba", "2a", 0.7691, 0, 0.1355], ["Pd", "2a", 0.1518, 0, 0.2046], ["Au", "2a", 0.0377, 0, 0.7796], ["Au", "2a", 0.3369, 0, 0.9653], ["Au", "2a", 0.7367, 0, 0.5892], ["Au", "2a", 0.9183, 0, 0.3505]], "relaxed_in": "r²SCAN", "starting_structure": "a calculated one from the Alexandria database"}, "values": {"sites": {"Ba1": {"Vzz_1e21_V_per_m2": -3.82, "asymmetry": 0.6, "isotope": "137Ba", "quadrupole_coupling_size_MHz": 21.8, "highest_NQR_line_MHz": 11.5}, "Ba2": {"Vzz_1e21_V_per_m2": -3.06, "asymmetry": 0.09, "isotope": "137Ba", "quadrupole_coupling_size_MHz": 17.5, "highest_NQR_line_MHz": 8.75}, "Ba3": {"Vzz_1e21_V_per_m2": 2.25, "asymmetry": 0.0, "isotope": "137Ba", "quadrupole_coupling_size_MHz": 12.8, "highest_NQR_line_MHz": 6.42}, "Ba4": {"Vzz_1e21_V_per_m2": 4.8, "asymmetry": 0.21, "isotope": "137Ba", "quadrupole_coupling_size_MHz": 27.4, "highest_NQR_line_MHz": 13.8}, "Ba5": {"Vzz_1e21_V_per_m2": 9.04, "asymmetry": 0.03, "isotope": "137Ba", "quadrupole_coupling_size_MHz": 51.6, "highest_NQR_line_MHz": 25.8}, "Ba6": {"Vzz_1e21_V_per_m2": 5.13, "asymmetry": 0.16, "isotope": "137Ba", "quadrupole_coupling_size_MHz": 29.3, "highest_NQR_line_MHz": 14.7}, "Ba7": {"Vzz_1e21_V_per_m2": 3.46, "asymmetry": 0.76, "isotope": "137Ba", "quadrupole_coupling_size_MHz": 19.7, "highest_NQR_line_MHz": 10.8}, "Pd": {"Vzz_1e21_V_per_m2": -1.08, "asymmetry": 0.2, "isotope": "105Pd", "quadrupole_coupling_size_MHz": 17.3, "highest_NQR_line_MHz": 5.15}, "Au1": {"Vzz_1e21_V_per_m2": -4.81, "asymmetry": 0.88, "Vzz_axis": "towards a neighbouring Ba", "isotope": "197Au", "quadrupole_coupling_size_MHz": 63.6, "highest_NQR_line_MHz": 35.7}, "Au2": {"Vzz_1e21_V_per_m2": -8.46, "asymmetry": 0.58, "Vzz_axis": "at 84° to its shortest bond (to Ba)", "isotope": "197Au", "quadrupole_coupling_size_MHz": 112, "highest_NQR_line_MHz": 59.0}, "Au3": {"Vzz_1e21_V_per_m2": -11.3, "asymmetry": 0.58, "Vzz_axis": "at 84° to its shortest bond (to Ba)", "isotope": "197Au", "quadrupole_coupling_size_MHz": 150, "highest_NQR_line_MHz": 79.1}, "Au4": {"Vzz_1e21_V_per_m2": 4.77, "asymmetry": 0.78, "Vzz_axis": "at 46° to its shortest bond (to Ba)", "isotope": "197Au", "quadrupole_coupling_size_MHz": 63.1, "highest_NQR_line_MHz": 34.6}}}, "ground_state": {"method": "r²SCAN", "program": "our DFT code", "energy_above_hull_meV_per_atom": 19, "magnetic_order": "none"}, "notes_on_the_results": {"notes": ["By Löwdin's projections in our DFT code, Au1's d orbitals hold 9.69 electrons, and dxy + dx²−y² − (dxz + dyz)/2 − dz² is +0.01, with z along the axis of Vzz; Au2's d orbitals hold 9.73 electrons, and dxy + dx²−y² − (dxz + dyz)/2 − dz² is −0.01, with z along the axis of Vzz; Au3's d orbitals hold 9.73 electrons, and dxy + dx²−y² − (dxz + dyz)/2 − dz² is −0.01, with z along the axis of Vzz. These counts move charge from anions to cations, so they compare only between sites with like neighbours, and to about 0.03 electron. A positive imbalance makes Vzz more positive, but uneven p orbitals, which aren't counted, often outweigh it.", "The gradient at Pd is what is left of large parts that cancel. In our repeats of gradients over 0.3 × 10²¹ V/m² that passed our other checks, our DFT code's and VASP's sizes differed by over a quarter at 3 of 36 sites of Pd.", "The gradient at Au1, Au2, Au3 and Au4 is less sure than the known error says. Those of linear gold(I) were 11 to 38% too small, and those of square-planar gold(III) up to 1.9 mm/s off, most of all where the measured one is near zero.", "At Ba1, Ba2, Ba3, Ba4, Ba5, Ba6, Ba7 and Pd, a coarser mesh of k-points may change the gradient by up to a quarter, or by 0.04 × 10²¹ V/m² where it is small.", "Where the asymmetry is near 1, Vzz's sign and axis say little."]}, "run_times": {"this_property": ["Our DFT code, r²SCAN single point with electric field gradients (12 atoms, 480 k-points): 45 s on 16 vCPUs (Intel Xeon).", "Our DFT code, r²SCAN single point with electric field gradients on a coarser k-mesh as a check (12 atoms, 225 k-points): 3.3 min on 4 vCPUs (Intel Xeon).", "Our DFT code, r²SCAN single point (12 atoms, 225 k-points): 40 s on 16 vCPUs (AMD EPYC).", "Together these used 36 vCPU-minutes."]}}